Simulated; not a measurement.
{"formula": "Tl6SI4", "space_group": "P4/mnc", "property": "relaxed structure and ground state", "method": {"name": "B3LYP", "program": "dft", "in_general": "The crystal is relaxed with density functional theory in a plane-wave PAW code, using B3LYP, a hybrid functional that was fitted to molecules, with a fifth of exact exchange, with spin. DFT starts from a learned potential's guess (PET-MAD or PET-OMat) where that lies near the starting structure, and from the starting structure too where the guess goes far. A few collinear magnetic orders are tried wherever a moment survives, and the relaxation keeps the starting symmetry unless such an order lowers it. All this is at 0 K, for perfectly ordered crystals, without zero-point energy, spin–orbit coupling, a Hubbard U or long-range dispersion forces. Here r²SCAN relaxes each crystal first and searches its magnetic orders. B3LYP then relaxes it again on a coarser k-mesh, and its energy is corrected to the usual mesh by the change that r²SCAN shows between the two. In HSE06, where we tested it, that leaves an error of about 2 meV per atom in an insulator, and up to 20 in a metal. Where both functionals give a crystal no moments and a gap of over 0.15 eV, and r²SCAN shows that the coarser mesh displaces its structure, that is corrected in the same way.", "caveats": ["Spin–orbit coupling, which is left out, may narrow this gap. In our tests on 202 insulators with thallium, pooled over methods from PBE and r²SCAN to hybrids and G₀W₀, it took 0.15 eV off the gap in the median, and up to 1.0."]}, "values": {"volume_Å3_per_atom": 47.13, "density_g_per_cm3": 5.66, "formation_energy_eV_per_atom": -0.759, "band_gap_eV": 3.07, "least_direct_gap_eV": 3.07, "magnetic_order": "none"}, "structure": {"cell": {"a": 10.041, "c": 10.283}, "sites": [["Tl", "4e", 0, 0, 0.2893], ["Tl", "8h", 0.0619, 0.294, 0], ["S", "2a", 0, 0, 0], ["I", "8g", 0.1991, 0.6991, 0.25]], "relaxed_in": "B3LYP", "starting_structure": "a measured one from the Crystallography Open Database", "before_relaxation": {"space_group": "P4/mnc", "cell": {"a": 9.176, "c": 9.588}, "sites": [["Tl", "4e", 0, 0, 0.2984], ["Tl", "8h", 0.1076, 0.3101, 0], ["S", "2a", 0, 0, 0], ["I", "8g", 0.1623, 0.6623, 0.25]]}}, "measured": ["Measured at an unlisted temperature: a = 9.176 Å and c = 9.588 Å (Nguyen et al., Chemistry of Materials, 2013; COD 4001792). The relaxed volume is 28.4% larger. In the measured cell, the relaxed fractional coordinates put the farthest atom 0.48 Å from its measured place. One Tl atom's 4 nearest I in the measured crystal lie at a mean of 3.46 Å, and in the relaxed one the same atoms lie at a mean of 3.66 Å. One Tl atom's nearest S in the measured crystal lies at 2.86 Å, and in the relaxed one those two lie 2.97 Å apart. Either the calculation or the measurement may be at fault, since published coordinates are often much less sure than the cell."], "notes_on_the_results": {"notes": ["Relaxed Tl₆SI₄: space group P4/mnc, 22 atoms in the primitive cell, 47.13 Å³ per atom, 5.66 g/cm³", "Neighbours: Tl1 has 1 S at 2.98 Å and 4 I at 3.65 Å. Tl2 has 1 S at 3.02 Å and 4 I (2 at 3.64 and 2 at 3.67 Å). S has 6 Tl (2 at 2.98 and 4 at 3.02 Å). I has 6 Tl (2 at 3.64, 2 at 3.65 and 2 at 3.67 Å).", "Formation energy: −0.759 eV per atom, from hcp Tl (space group P6_3/mmc), orthorhombic S₈ (space group Fddd) and solid I₂ (space group Cmce).", "Magnetism: no moments.", "r²SCAN had relaxed the crystal to 38.80 Å³ per atom.", "Band gap (B3LYP): 3.07 eV, direct, at Γ. Spin–orbit coupling, which is left out, may narrow this gap. In our tests on 202 insulators with thallium, pooled over methods from PBE and r²SCAN to hybrids and G₀W₀, it took 0.15 eV off the gap in the median, and up to 1.0. On this structure r²SCAN's gap is 2.34 eV, and direct."]}, "run_times": {"this_calculation": ["r²SCAN single point, 3 runs (22 atoms): from 9 s (8 k-points) to 27 s (3×3×3 k-mesh, spin-polarised) on 4 vCPUs (AMD EPYC), summing to 52 s.", "r²SCAN relaxation, 2 runs (22 atoms): 20 s (54 k-points, 2 steps) and 21 s (3×3×3 k-mesh, 5 steps) on 16 vCPUs (Intel Xeon).", "B3LYP relaxation, 2 runs (22 atoms, 8 k-points): 58 s (2 steps) and 1.7 min (8 steps) on 32 vCPUs (Intel Xeon).", "r²SCAN single point with band energies (22 atoms, 3×3×3 k-mesh, bands at 30 k-points): 17 s on 16 vCPUs (AMD EPYC).", "r²SCAN single point with band energies (22 atoms, 3×3×3 k-mesh, bands at 3 k-points): 12 s on 4 vCPUs (AMD EPYC).", "B3LYP single point (22 atoms, 8 k-points): 29 s on 32 vCPUs (AMD EPYC).", "Together these used 2.0 vCPU-hours."]}}